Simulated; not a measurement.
{"series": "Knocking the modifier's own atom off bare Al(100), along the normal (24 in the cell, or 18.9 per nm²)", "what_changes": "the modifier, and with it the site", "about": "These values are gathered from the members' own records, and the series may have further members that aren't given here. A pair of members is compared in the methods that have both. The methods disagree on it if two put it in opposite orders, each by more than any stated margin, and it's otherwise too close to tell if one is within that margin. Signs are counted likewise. A percentage is null where the mean size is within the margin. Agreement between methods doesn't show that they're right.", "quantities": [{"quantity": "the least kick that takes it off, in eV", "methods_and_checks": ["Molecular dynamics in r²SCAN in VASP, on few k-points, with each threshold found to within 3%. Where surfaces are compared, each has one site, chosen for its few bonds to the host, and beside a foreign atom if any is. It needn't be the easiest site. A group's atoms all get the same velocity, and the threshold for a recoil of just one of them could be quite different. A sample was searched again in other functionals. Three thresholds in r²SCAN were checked against electron-beam damage. A threshold's largest part is the energy to free an atom, which was checked by 24 elements' cohesive energies, without zero-point or spin–orbit terms. In r²SCAN those are a mean of 0.36 eV (6%) off, and the differences between elements 0.51 eV (25%), of which 94% have the right sign. The three thresholds meet the marks that were set beforehand, but those differences miss theirs, of 20%, so a comparison between elemental solids is rough."], "members": [{"member": "added Cl: Cl from atom 66, with 1 bond to Al", "note": "Cl₃Al leaves.", "r²SCAN": 3.26}, {"member": "added F: F from atom 54, with 1 bond to Al", "r²SCAN": 8.92}]}, {"quantity": "the frozen removal energy, in eV", "methods_and_checks": ["In VASP, on few k-points. The energy to take the kicked atoms far away with every atom frozen, theirs and the slab's, as single points on the r²SCAN structure. The slab and the free atoms are each neutral, and each the lowest that a few starting spins led to. The other methods start from r²SCAN's electronic states, and only rVV10 has long-range dispersion. Nothing relaxes, so it's more than a desorption energy. It can't be measured."], "members": [{"member": "added Cl: Cl from atom 66, with 1 bond to Al", "r²SCAN": 4.89, "r²SCAN+rVV10": 5.01, "PBEsol": 5.04, "RPBE": 4.5}, {"member": "added F: F from atom 54, with 1 bond to Al", "r²SCAN": 7.22, "r²SCAN+rVV10": 7.25, "PBEsol": 7.41, "RPBE": 6.91}], "agreement": {"margin": 0.1, "all methods": {"on_each_member's_sign": {"agree": 2, "disagree": 0}, "on_each_pair's_order": {"agree": 1, "disagree": 0}}, "r²SCAN+rVV10 against r²SCAN": {"on_each_member's_sign": {"agree": 2, "disagree": 0}, "on_each_pair's_order": {"agree": 1, "disagree": 0}, "mean_difference": 0.075, "mean_absolute_difference_as_percent_of_the_mean_size": 1.2, "mean_absolute_difference_in_changes_between_members_as_percent_of_their_mean_size": 3.9}, "PBEsol against r²SCAN": {"on_each_member's_sign": {"agree": 2, "disagree": 0}, "on_each_pair's_order": {"agree": 1, "disagree": 0}, "mean_difference": 0.17, "mean_absolute_difference_as_percent_of_the_mean_size": 2.8, "mean_absolute_difference_in_changes_between_members_as_percent_of_their_mean_size": 1.7}, "RPBE against r²SCAN": {"on_each_member's_sign": {"agree": 2, "disagree": 0}, "on_each_pair's_order": {"agree": 1, "disagree": 0}, "mean_difference": -0.35, "mean_absolute_difference_as_percent_of_the_mean_size": 5.8, "mean_absolute_difference_in_changes_between_members_as_percent_of_their_mean_size": 3.4}}}]}